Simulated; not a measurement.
{"formula": "In2AlAsSe3", "space_group": "Cm", "property": "phonon spectrum", "method": {"name": "harmonic phonons by finite displacements in r²SCAN+rVV10", "program": "The DFT code for the forces and phonopy 4.13 for the dynamical matrices, with our own scripts for the force constants, their interpolation and the sums", "known_error": "In our tests of r²SCAN on insulators without moments, the highest optical frequency at Γ, without any longitudinal shift, was typically 1.3% from the measured one (91 crystals) and the entropy at 298 K 1.2% (62), with nine in ten within about 6 and 4%, but one soft polar mode was 30% too low. Those tests had phonopy's usual interpolation, and not this one, which hasn't been tested against measurement. It's least sure for the softest sound waves, which it can make too stiff or too soft, and so for the displacements, above all in layers, chains or molecules."}, "notes": ["The force constants are from frozen waves at 6 distinct wavevectors, on a superlattice that is at least 8 Å across.", "The LO–TO splitting is from Born charges and ε∞ found by perturbation theory with r²SCAN.", "The optical frequencies at Γ are without the shift of the longitudinal modes.", "On a superlattice under 10 Å across the displacements may be off by 5% or more, since it has few of the long waves on which they rest.", "The sums over the modes are given whether or not the crystal survives to each temperature, and leave out anharmonicity and thermal expansion.", "An instability between the calculated wavevectors could be missed, as could a weak one to a uniform strain.", "The Debye temperature is that of a Debye spectrum with the same mean frequency, and can lie far from the usual one, which rests on the sound waves.", "Wavevectors q are in the reciprocal axes of the conventional cell."], "caution": "The crystal's structure or ground state is in some doubt; see the notes after the results.", "values": {"has_imaginary_modes": false, "highest_frequency_cm-1": 429, "optical_frequencies_at_gamma_cm-1": [42, 49, 51, 76, 81, 104, 135, 170, 178, 180, 186, 205, 220, 225, 236, 322, 328, 417], "highest_longitudinal_frequency_at_gamma_cm-1": 429, "frequencies_at_zone_boundary_cm-1": {"q = (1, 0, 1/2)": [31, 40, 43, 56, 66, 69, 74, 86, 100, 138, 160, 170, 171, 185, 208, 224, 231, 247, 326, 332, 414], "q = (0, 0, 1/2)": [32, 37, 42, 54, 55, 65, 74, 86, 114, 127, 162, 170, 175, 185, 208, 220, 232, 245, 326, 339, 409], "q = (1, 0, 0)": [33, 33, 38, 38, 41, 57, 74, 83, 90, 138, 170, 173, 186, 190, 211, 219, 229, 242, 326, 328, 429], "q = (1/2, 1/2, 1/2)": [40, 52, 58, 68, 74, 79, 91, 100, 109, 175, 181, 185, 192, 202, 203, 212, 223, 233, 310, 338, 401], "q = (1/2, 1/2, 0)": [49, 60, 68, 75, 82, 85, 90, 100, 118, 165, 177, 183, 187, 196, 206, 210, 226, 236, 311, 330, 396]}, "dispersion_cm-1": {"(ζ, 0, 0)": {"ζ = 0": [0, 0, 0, 42, 49, 51, 76, 81, 109, 138, 170, 178, 183, 186, 209, 220, 229, 241, 322, 328, 429], "ζ = 1/4*": [11, 11, 24, 42, 48, 50, 76, 79, 106, 139, 170, 177, 183, 186, 209, 220, 230, 241, 322, 328, 429], "ζ = 1/2*": [20, 20, 42, 42, 46, 49, 75, 75, 100, 140, 170, 175, 186, 186, 210, 220, 230, 241, 324, 328, 429], "ζ = 3/4*": [28, 28, 41, 42, 42, 56, 75, 77, 94, 139, 170, 173, 186, 188, 210, 219, 229, 241, 325, 328, 429], "ζ = 1": [33, 33, 38, 38, 41, 57, 74, 83, 90, 138, 170, 173, 186, 190, 211, 219, 229, 242, 326, 328, 429]}, "(0, ζ, 0)": {"ζ = 0": [0, 0, 0, 44, 49, 53, 76, 81, 104, 135, 178, 178, 181, 200, 205, 220, 225, 236, 322, 347, 417], "ζ = 1/4*": [31, 45, 54, 64, 67, 78, 85, 98, 118, 142, 175, 177, 186, 194, 209, 215, 225, 235, 315, 340, 406], "ζ = 1/2*": [51, 58, 63, 77, 83, 87, 90, 99, 119, 164, 177, 184, 186, 196, 206, 210, 227, 236, 311, 330, 396], "ζ = 3/4*": [37, 49, 60, 63, 70, 74, 81, 91, 119, 144, 168, 182, 186, 191, 208, 217, 226, 238, 317, 334, 411], "ζ = 1": [33, 33, 38, 38, 41, 57, 74, 83, 90, 138, 170, 173, 186, 190, 211, 219, 229, 242, 326, 328, 429]}, "(0, 0, ζ)": {"ζ = 0": [0, 0, 0, 42, 49, 51, 76, 81, 104, 135, 170, 180, 181, 186, 213, 220, 225, 241, 328, 339, 417], "ζ = 1/8*": [11, 13, 23, 43, 51, 53, 76, 79, 105, 134, 170, 177, 180, 186, 212, 220, 227, 242, 328, 339, 416], "ζ = 1/4*": [21, 25, 41, 44, 52, 64, 76, 76, 109, 132, 170, 172, 178, 186, 210, 220, 229, 243, 327, 339, 413], "ζ = 3/8*": [28, 33, 44, 51, 54, 66, 75, 81, 112, 129, 165, 170, 176, 185, 209, 220, 232, 244, 326, 339, 410], "ζ = 1/2": [32, 37, 42, 54, 55, 65, 74, 86, 114, 127, 162, 170, 175, 185, 208, 220, 232, 245, 326, 339, 409]}}, "density_of_states": {"bin_width_cm-1": 25, "percent_of_modes": [1, 9, 16, 12, 5, 3, 7, 14, 11, 8, 0, 0, 4, 6, 0, 1, 4, 0]}, "mean_frequency_cm-1": 164, "mean_frequency_by_element_cm-1": {"In": 123, "Al": 307, "As": 176, "Se": 141}, "debye_temperature_of_the_mean_frequency_K": 315, "widest_gap_cm-1": 63, "branch_groups": [{"branches": 18, "range_cm-1": [0, 247], "kinetic_energy_percent": {"Se": 49, "In": 33, "As": 15}}, {"branches": 2, "range_cm-1": [310, 347], "kinetic_energy_percent": {"Al": 81, "As": 13}}, {"branches": 1, "range_cm-1": [396, 429], "kinetic_energy_percent": {"Al": 82, "Se": 15}}], "zero_point_energy_meV_per_atom": 30.6, "vibrational_free_energy_meV_per_atom": {"50 K": 29, "100 K": 24, "200 K": 1, "298 K": -32, "600 K": -177, "1000 K": -428}, "vibrational_entropy_J_per_K_mol_atoms": {"50 K": 6.0, "100 K": 14.7, "200 K": 28.0, "298 K": 37.0, "600 K": 53.8, "1000 K": 66.4}, "isochoric_heat_capacity_J_per_K_mol_atoms": {"50 K": 9.0, "100 K": 16.1, "200 K": 21.6, "298 K": 23.3, "600 K": 24.5, "1000 K": 24.8}, "isochoric_specific_heat_at_298_K_J_per_g_K": 0.287, "mean_on_site_force_constant_N_per_m": {"In": 139, "Al": 167, "As": 166, "Se": 118}, "rms_displacement_along_one_axis_at_298_K_Å": {"In": 0.119, "Al": 0.109, "As": 0.103, "Se": 0.122}, "rms_displacement_along_one_axis_at_0_K_Å": {"In": 0.043, "Al": 0.053, "As": 0.043, "Se": 0.047}, "rms_displacement_by_axis_at_298_K_Å": {"In": {"a": 0.118, "b": 0.116, "c": 0.121}, "Al": {"a": 0.112, "b": 0.11, "c": 0.104}, "As": {"a": 0.106, "b": 0.101, "c": 0.103}, "Se": {"a": 0.116, "b": 0.134, "c": 0.115}}}, "structure": {"cell": {"a": 13.566, "b": 4.05, "c": 7.021, "beta": 99.1}, "sites": [["In", "2a", 0, 0, 0], ["In", "2a", 0.2593, 0, 0.727], ["Al", "2a", 0.4927, 0, 0.4939], ["As", "2a", 0.0625, 0, 0.6678], ["Se", "2a", 0.3204, 0, 0.4061], ["Se", "2a", 0.5778, 0, 0.211], ["Se", "2a", 0.8061, 0, 0.9679]], "relaxed_in": "r²SCAN+rVV10", "starting_structure": "a calculated one, made by putting other elements into a structure from the Materials Project or the Crystallography Open Database and relaxing it with the learned potential PET-OMat"}, "ground_state": {"method": "r²SCAN+rVV10", "program": "dft", "energy_above_hull_meV_per_atom": 34, "magnetic_order": "none"}, "notes_on_the_results": {"notes": ["For the interpolation, each force constant, apart from the dipoles' part, which is summed by Ewald's method, is shared among its pair's periodic images, with weights that fall as the seventh power of their distance, and the shares are then adjusted to meet Born and Huang's conditions of rotational invariance and zero stress. That leaves the modes at the superlattice's own wavevectors as they were calculated.", "The zone's boundary is listed only where a wave doubles the cell. The softest mode there has 51% of its kinetic energy on Se and 43% on In, and moves the atoms mostly along b.", "The dispersion's lines are in the reciprocal axes of the conventional cell, and run from Γ up to the wave that doubles the primitive cell. A point with * is interpolated, which is least sure for the lowest branches, and can make a real mode imaginary, or an imaginary one real. At ζ = 0 the longitudinal modes have their shift for that direction. On a superlattice under 10 Å across, a low mode with * can be off by half or more, as one was in our test of HfVGe.", "The remaining notes are on the crystal's structure and ground state.", "At its size, the gap in r²SCAN+rVV10 is typically 20 to 40% too narrow, by our tests, and can be under half the real one."]}, "run_times": {"this_property": ["r²SCAN+rVV10 single point (7 atoms, 288 k-points): 43 s on 4 vCPUs (AMD EPYC).", "r²SCAN+rVV10 single point, 112 runs: from 13 s (7 atoms, 288 k-points) to 55 s (14 atoms, 144 k-points) on 16 vCPUs, summing to 50 min.", "r²SCAN DFPT permittivity and Born charges with their ground state (7 atoms, 128 k-points, further k-points of its own for the field's response): 8.3 min on 4 vCPUs (Intel Xeon Platinum 8488C).", "phonopy, phonon spectrum and thermal properties from given force constants (7 atoms): 3 s on 4 vCPUs (AMD EPYC).", "phonopy, phonon spectrum and thermal properties from given force constants (7 atoms): 12 s on 1 vCPU (Intel Xeon).", "phonopy, phonon density of states from given force constants (7 atoms): 5 s on 1 vCPU (Intel Xeon).", "phonopy, phonon dispersion from given force constants (7 atoms): 1 s on 1 vCPU (Intel Xeon).", "Together these used 14 vCPU-hours."]}}